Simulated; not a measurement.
{"formula": "Nb2RhPt9", "space_group": "P4/mmm", "property": "orbital make-up of the electronic states", "method": {"name": "r²SCAN, with Löwdin's projections of the states", "program": "our DFT code", "known_error": "In our tests on 61 crystals, our DFT code and VASP agreed within 0.05 eV on a centre and 1 point on a share nine times in ten, but another choice of orbitals often changes a share by 10 to 60% of itself, and typically moves a centre by 0.1 eV, or by 0.3 for an early metal's d and 0.7 for a metal's p."}, "notes": ["Our DFT code projects the states on free atoms' orbitals, made orthogonal by Löwdin's method, and our own script averages over energy, so counts and shares are approximate.", "A shell's centre is the mean energy of the middle 80% of its filled states, over all its element's atoms, and its marks are the means around their 10% and 90% points. Its count includes its share of the bonds, so a formally empty shell has one too.", "Energies are from the Fermi level, and states are counted down to −12 eV, or −17 for Nb 4d. A shell may have gaps between its marks, so its centre is a mean and needn't be a level. Weight in a distant band can pull a mark far out, and the centre too.", "Densities of states are of both spins, and are converged to about 5%, except beside narrow peaks and in dips. Those at the Fermi level are averaged over about 0.1 eV, so beside a steep edge they take in its tail.", "The rest of the states lies in shells that aren't named, such as most elements' outer s, or in no orbital, as between the atoms. Most metals' empty p shells aren't projected on, so their neighbours' counts and shares take in part of that weight.", "These states are calculated without spin–orbit coupling, which would split Pt 5d.", "The remaining notes are on the crystal's structure and ground state.", "The magnetic orders were compared without spin–orbit coupling, which is strong on Rh, and can change which is lowest."], "caution": "The crystal's structure or ground state is in some doubt; see the notes after the results.", "values": {"filled_shells": {"Nb 4d": {"electrons_per_atom": 4.0, "centre_eV": -4.0, "lower_mark_eV": -6.8, "upper_mark_eV": -0.9}, "Rh 4d": {"electrons_per_atom": 8.3, "centre_eV": -1.92, "lower_mark_eV": -5.1, "upper_mark_eV": -0.3}, "Pt 5d": {"electrons_per_atom": 8.9, "centre_eV": -3.91, "lower_mark_eV": -6.3, "upper_mark_eV": -1.2}}, "states_at_the_fermi_level_per_eV_per_atom": 0.62, "mean_states_per_eV_per_atom_in_ranges_from_the_fermi_level": {"−1.5 to 0 eV": 0.86, "−0.3 to 0 eV": 0.92, "0 to 0.3 eV": 0.46, "0 to 1.5 eV": 0.88}, "shares_at_the_fermi_level_percent": {"Pt 5d": 56, "Rh 4d": 23, "Nb 4d": 14, "the rest": 7}, "states_at_the_fermi_level_per_eV_per_atom_of_its_element": {"Nb 4d": 0.52, "Rh 4d": 1.72, "Pt 5d": 0.46}}, "structure": {"cell": {"a": 3.967, "c": 11.769}, "sites": [["Nb", "2g", 0, 0, 0.3244], ["Rh", "1a", 0, 0, 0], ["Pt", "1c", 0.5, 0.5, 0], ["Pt", "2e", 0, 0.5, 0.5], ["Pt", "2h", 0.5, 0.5, 0.3347], ["Pt", "4i", 0, 0.5, 0.1698]], "relaxed_in": "r²SCAN", "starting_structure": "a calculated one from the Alexandria database"}, "ground_state": {"method": "r²SCAN", "program": "our DFT code", "energy_above_hull_meV_per_atom": 65, "magnetic_order": "antiferromagnetic"}, "notes_on_the_results": {"notes": ["Within 1.5 eV of the Fermi level the density of states, per eV and atom and averaged over about 0.1 eV, is highest (1.38) at +0.90 eV. Within 1.5 eV of the Fermi level it is lowest (0.31) at +0.30 eV.", "The remaining notes are on the crystal's structure and ground state.", "Only some starts reach its moments, and DFT often gives such a metal moments that the real one lacks, so this one's may not be real."]}, "run_times": {"this_property": ["Our DFT code, r²SCAN single point with density of states (24 atoms, 225 k-points, 1,377-point k-mesh for the density of states, spin-polarised): 7.5 min on 16 vCPUs (AMD EPYC)."]}}